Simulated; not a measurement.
{"formula": "Sm2Mn3Sb4S12", "space_group": "P-1", "property": "relaxed structure and ground state", "method": {"name": "BEEF-vdW", "program": "VASP 6.6.1", "in_general": "The crystal is relaxed with density functional theory in VASP, a plane-wave PAW code, using BEEF-vdW, a nonlocal van der Waals functional that was trained on molecules, solids and surfaces, with spin. DFT starts from a learned potential's guess (PET-MAD or PET-OMat) where that lies near the starting structure, and from the starting structure too where the guess goes far. A few collinear magnetic orders are tried wherever a moment survives, and the relaxation keeps the starting symmetry unless such an order lowers it. All this is at 0 K, for perfectly ordered crystals, without zero-point energy, spin–orbit coupling or a Hubbard U. VASP gives the energies, forces and stresses, and our own optimiser moves the atoms and the cell, with the stress corrected for the finite cutoff.", "caveats": ["Sm's empty 4f level may really lie below the conduction band, and narrow the gap.", "Holding 4f in the core can leave false steps in formation energy against La and Lu, which keep it in the valence. We haven't measured them in BEEF-vdW. A frozen 4f shell overstates the lanthanides' contraction. In our r²SCAN tests against measured cells, insulators' volumes were typically 2% too large with Pr or Nd and 1 to 2% too small with Dy to Tm, against 0.5% too large with Y, La or Lu.", "Our PAW files hold the 4f electrons of Sm in the core, as those of a trivalent ion, so its 4f moments and levels are left out unless a method treats that shell by name."]}, "notes": ["Sm is calculated as trivalent, with its 4f electrons held in the core, so their moment and levels are left out."], "values": {"volume_Å3_per_atom": 22.91, "density_g_per_cm3": 4.62, "formation_energy_eV_per_atom": -0.848, "band_gap_eV": 1.12, "least_direct_gap_eV": 1.3, "magnetic_order_without_4f_moments": "antiferromagnetic", "net_spin_moment_without_4f_moments_μB_per_formula_unit": 0.0, "largest_atomic_spin_moment_without_4f_moments_μB": 4.2}, "structure": {"cell": {"a": 3.925, "b": 10.335, "c": 12.231, "alpha": 93.4, "beta": 98.07, "gamma": 100.49}, "sites": [["Sm", "2i", 0.1239, 0.3483, 0.8639], ["Mn", "1a", 0, 0, 0], ["Mn", "2i", 0.2504, 0.0004, 0.3859], ["Sb", "2i", 0.2827, 0.7374, 0.8204], ["Sb", "2i", 0.4826, 0.6624, 0.4428], ["S", "2i", 0.0986, 0.4752, 0.6535], ["S", "2i", 0.1361, 0.0841, 0.1967], ["S", "2i", 0.1768, 0.8634, 0.5418], ["S", "2i", 0.2642, 0.4433, 0.1018], ["S", "2i", 0.4123, 0.8181, 0.0238], ["S", "2i", 0.4981, 0.7982, 0.2824]], "relaxed_in": "BEEF-vdW", "starting_structure": "a measured one from the Crystallography Open Database", "before_relaxation": {"space_group": "C2/m", "cell": {"a": 19.878, "b": 3.903, "c": 14.875, "beta": 126.63}, "sites": [["Sm", "4i", 0.24, 0, 0.1333], ["Mn", "2a", 0, 0, 0], ["Mn", "4i", 0.1987, 0, 0.3779], ["Sb", "4i", 0.1056, 0, 0.551], ["Sb", "4i", 0.4627, 0, 0.1893], ["S", "4i", 0.0561, 0, 0.1966], ["S", "4i", 0.1702, 0, 0.8946], ["S", "4i", 0.2549, 0, 0.7081], ["S", "4i", 0.348, 0, 0.5503], ["S", "4i", 0.3959, 0, 0.9754], ["S", "4i", 0.4107, 0, 0.346]]}}, "measured": ["The calculation began from the structure of COD 4316011 (Zhao et al., Inorganic Chemistry, 2010, doi:10.1021/ic9025206)."], "notes_on_the_results": {"notes": ["Relaxed Sm₂Mn₃Sb₄S₁₂: space group P-1, 21 atoms in the primitive cell, 22.91 Å³ per atom, 4.62 g/cm³", "The crystal began in space group C2/m with 21 atoms in the primitive cell, and lost some of that symmetry.", "Neighbours: Sm has 8 S at 2.88 to 3.01 Å. Mn1 has 6 S (2 at 2.46, 2 at 2.70 and 2 at 2.76 Å) [MnS₆ octahedron, uneven bonds, angles 85 to 95°]. Mn2 has 6 S (5 at 2.44 to 2.77 and 1 at 3.33 Å) and 1 Mn at 3.18 Å [MnS₆ octahedron, uneven bonds, angles 80 to 103°]. Sb1 has 6 S at 2.53 to 3.20 Å [1 more S at 3.72 Å]. Sb2 has 5 S at 2.48 to 3.15 Å [1 more S at 3.64 Å]. S1 has 3 Sb (1 at 2.55, 1 at 2.70 and 1 at 3.20 Å) and 1 Sm at 2.95 Å. S2 has 2 Mn at 2.46 and 2.53 Å and 2 Sb at 2.68 and 2.70 Å. S3 has 3 Mn (1 at 2.44, 1 at 2.46 and 1 at 2.59 Å) and 2 Sb at 2.87 and 3.15 Å. S4 has 3 Sm (1 at 2.88, 1 at 2.90 and 1 at 2.96 Å) and 2 Sb at 2.88 and 2.92 Å. S5 has 1 Sb at 2.53 Å, 2 Mn at 2.70 and 2.76 Å and 2 Sm at 2.98 and 3.01 Å. S6 has 1 Sb at 2.48 Å, 2 Mn at 2.77 and 3.33 Å and 2 Sm at 2.93 and 2.99 Å. The shortest Sb–Sb distance is 3.73 Å, Mn–Sb 3.81 Å and Sm–Sm 3.92 Å.", "Formation energy: −0.848 eV per atom, from rhombohedral Sm (space group R-3m), α-Mn (space group I-43m, taken as ferrimagnetic, unlike the real metal), rhombohedral Sb (space group R-3m) and orthorhombic S₈ (space group Fddd).", "Holding 4f in the core can leave false steps in formation energy against La and Lu, which keep it in the valence. We haven't measured them in BEEF-vdW. A frozen 4f shell overstates the lanthanides' contraction. In our r²SCAN tests against measured cells, insulators' volumes were typically 2% too large with Pr or Nd and 1 to 2% too small with Dy to Tm, against 0.5% too large with Y, La or Lu. Sm's empty 4f level may really lie below the conduction band, and narrow the gap.", "Magnetism: antiferromagnetic, with no net moment. Spins are opposed in all of the Mn2–Mn2 pairs at 3.18 Å and in none at 3.63 Å. The spins form alternating (102) layers, 3.0 Å apart. The moments within atomic spheres, whose radii are about 0.4 of each atom's shortest bond and so grow with it, are Mn1 ±4.20, Mn2 ±4.11 μB. Sm's 4f moment is left out, since its 4f electrons are held in the core.", "This is the lowest state found from 17 collinear starts. On one structure from earlier in the search, far from the final one, rougher runs with fewer k-points give the states these energies in meV per Mn, by the share of pairs that are opposed: this order (half of Mn2–Mn2 at 3.39 Å, all of Mn1–Mn2 at 4.67 Å and all of Mn2–Mn2 at 10.29 Å), −67; half of Mn2–Mn2 at 3.39 Å, all of Mn1–Mn2 at 4.67 Å and none of Mn2–Mn2 at 10.29 Å, −67; half of Mn2–Mn2 at 3.39 Å, none of Mn1–Mn2 at 4.67 Å and none of Mn2–Mn2 at 10.29 Å, −51; parallel, 0. With each relaxed and with the full k-points, this state lies 64 meV per Mn below parallel spins. The list leaves out further states, from −50 up.", "Band gap (BEEF-vdW): 1.12 eV, indirect. The least direct gap is 1.30 eV. That is in the zone of the magnetic cell, which is twice as large as the crystal's primitive cell and folds its bands."]}, "run_times": {"this_calculation": ["The learned potential PET-OMat, first guess at the structure, which DFT may not use (21 atoms): 16 s on 4 vCPUs (AMD EPYC).", "VASP, BEEF-vdW single point, 26 runs (spin-polarised): from 2.2 min (21 atoms, 24 k-points, light settings) to 38 min (42 atoms, 24 k-points) on 32 vCPUs, summing to 4.4 h.", "The learned potential PET-OMat, finite-difference Hessian to precondition DFT's relaxation, 3 runs: from 9 s (21 atoms) to 16 s (42 atoms) on 4 vCPUs, summing to 39 s.", "VASP, BEEF-vdW relaxation, 3 runs (spin-polarised): from 8.6 min (21 atoms, 24 k-points, 3 steps) to 77 min (42 atoms, 8 k-points, 7 steps) on 32 vCPUs, summing to 2.0 h.", "VASP, BEEF-vdW single point with band energies (42 atoms, 24 k-points, bands at 166 k-points, spin-polarised): 6.3 h on 32 vCPUs (AMD EPYC).", "Together these used 406 vCPU-hours."]}}